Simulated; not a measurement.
{"formula": "WSiO5", "space_group": "C2/c", "property": "point defect", "of": {"defect": "O vacancy", "site": ["O", "4e", 0, 0.9345, 0.25]}, "method": {"name": "r²SCAN supercell at one k-point, searched from several starting structures in PBEsol, corrected for its size, and set against HSE06's band edges", "program": "VASP 6.6.1, with our DFT code for the band edges and the permittivity, and pydefect 0.10.1 for the correction", "known_error": "Seven anion vacancies' levels were 0.6 eV from measured ones on average; formation energies were 0.5 eV off for Schottky and Frenkel pairs, nearly all in halides, and a like calculation of neutral oxygen vacancies was 0.8 eV off."}, "notes": ["The band edges are HSE06's, by our DFT code, 3.8 eV apart. Aligned by the mean electrostatic potential, HSE06's valence-band top lies 0.76 eV below r²SCAN's, and its conduction-band bottom 0.29 eV above r²SCAN's, whose gap is 2.78 eV with the supercell's settings. These values leave out spin–orbit coupling, which narrows the ground state's gap by 0.06 eV. Unless it is said below, a deep level stays put while those edges move, so its depth changes by that edge's shift.", "The remaining notes are on the crystal's structure and ground state.", "The gap in r²SCAN is typically 20 to 30% too narrow, by our tests."], "caution": "Some of these results are doubtful; see the notes after them.", "values": {"stable_charges": null, "transition_levels": null, "formation_energy_with_fermi_level_at_valence_band_top_eV": null, "formation_energy_with_fermi_level_in_mid_gap_eV": null}, "structure": {"cell": {"a": 7.431, "b": 7.417, "c": 7.341, "beta": 119.5}, "sites": [["W", "4a", 0, 0, 0], ["Si", "4e", 0, 0.3775, 0.25], ["O", "4e", 0, 0.9345, 0.25], ["O", "8f", -0.001, 0.2457, 0.072], ["O", "8f", 0.2054, 0.5005, 0.3517]], "relaxed_in": "r²SCAN", "starting_structure": "a calculated one from the Alexandria database"}, "ground_state": {"method": "r²SCAN", "program": "our DFT code", "energy_above_hull_meV_per_atom": 62, "magnetic_order": "none"}, "notes_on_the_results": {"notes": ["The perfect crystal gains by a distortion that a defect or a carrier set off in another calculation, so it is probably unstable at 0 K, and these numbers are for the undistorted form.", "Charges from +2 to 0 were calculated, in a supercell of 70 atoms whose images lie 10.4 Å apart. There, at one mean-value k-point, away from Γ, VASP relaxed seven defect structures with PBEsol, and then, with r²SCAN, the best at each charge that the defect held. A relaxation stops, often at its first step in the second functional, once it is predicted to gain under 4 meV more in the first or 8 meV in the second, and that gain is counted. One that runs out of steps may have up to 50 meV left. The size correction (after Kumagai and Oba) uses a static permittivity taken as 10 to over 200 by axis. In our DFT code's perturbation theory with r²SCAN a polar vibration is imaginary, at 205i cm⁻¹, so the crystal has no static permittivity of its own, and that vibration is taken as real and very soft. Of three sites it is on the one that is lowest at a charge of +2, by 0.54 and 0.63 eV in PBEsol. Its other charges were started only there, and on another site its levels may differ.", "In our DFT code's perturbation theory with r²SCAN a polar vibration at Γ is imaginary, at 205i cm⁻¹, so the crystal would distort, unless zero-point motion or heat holds it. The numbers below are for its undistorted form, and may include some of that distortion's gain. Any correction for the cell's size uses a stand-in for its permittivity. So they are printed only as calculated, and, whatever is said below, none counts as a value.", "As the Fermi level rises through the gap, the defect's charge goes from +2 to +1, then 0. (+2/+1) lies 3.43 eV above the valence-band top and 0.40 eV below the conduction-band bottom: its electron traps itself on a single W (one with 5 O neighbours). That comes from the closed shell's own orbital, counted from the band edge, which avoids the self-interaction that spreads such a carrier. This level moves with that edge, so HSE06's shift is no part of its depth. (+1/0) isn't settled: at a charge of 0, a further electron may well be held like the one before it, but this method can't show by how much. It isn't known whether the defect can turn negative.", "At a charge of +2, its 2 nearest W (at first 1.90 Å away) move about 0.35 Å outwards. At a charge of +1 the defect has the trapped electron. 74% of its orbital is on one W. The W's 5 bonds to O, of 1.71 to 1.90 Å, lengthen by between 0.02 and 0.07 Å.", "Formation energy: −1.36 eV with the Fermi level in mid-gap (−5.19 eV at the valence-band top and 2.06 eV or less at the conduction-band bottom), under the conditions of growth that favour the defect most, with a chemical potential, counted from the element at 0 K, of −2.29 eV for O, in equilibrium with solid WO₃ from the Materials Project and solid W₉O₂₆ (structure by analogy). Under the conditions that favour it least, it costs 1.19 eV more. Where the energy is below zero, the defect would form until it had moved the Fermi level. These energies put the crystal 62 meV per atom above its competing phases of other formulas, so it is taken as level with them, which narrows the chemical potentials' range or fixes them.", "At a charge of +1 the defect can capture a hole from the valence-band top, which frees 3.43 eV. The atoms then move, by 1.4 amu^½ Å in mass-weighted distance, and give 0.81 eV to phonons, so the emission peaks at 2.62 eV. Of that relaxation, 0.29 eV is the correction for the cell's size, mostly for the ions' polarisation beyond it. The motion and its forces are only those within the cell. By the forces that set off that motion, the phonons' mean energy is 110 meV, and so the Huang–Rhys factor is 7.4. That makes the band 0.70 eV wide at half its height in the cold, and 0.71 eV at 300 K. The two states' parabolas cross 2.1 eV up, which is the classical barrier to capture without light. Any error in HSE06's gap passes into these energies."]}, "run_times": {"this_property": ["Our DFT code, r²SCAN single point (14 atoms, 54 k-points): 11 s on 4 vCPUs (Intel Xeon Platinum 8259CL).", "Our DFT code, HSE06 single point with band energies (14 atoms, 54 k-points, bands at 2 k-points): 42 s on 16 vCPUs (AMD EPYC).", "Our DFT code, r²SCAN single point with band energies (14 atoms, 128 k-points, bands at 4 k-points): 7 s on 4 vCPUs (AMD EPYC 9R45).", "Our DFT code, r²SCAN DFPT Γ-point phonons, permittivity and Born charges with their ground state (14 atoms, 100 k-points, further k-points of its own for the field's response): 5 s on one H100 GPU.", "pydefect, finite-size charge corrections, 9 runs: 2 to 7 s each on 4 vCPUs (AMD EPYC), summing to 34 s.", "Its runs, timed or not, include those on the perfect crystal, and any on an element, but not those behind its hull of competing phases."]}}